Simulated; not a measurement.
{"formula": "LiTi2N3", "space_group": "Immm", "property": "relaxed structure and formation energy", "method": {"name": "r²SCAN", "program": "dft", "known_error": "On compounds other than oxides and halides in our tests, it missed measured formation enthalpies by 0.06 eV per atom and volumes by 1.6% on average. Its competing phases and elements may have used any of our builds. Put on one zero, their energies agreed within 0.13 meV per atom in nine of ten, but about one magnetic run in fifty ended in another state."}, "notes": ["A learned potential took the relaxation's first steps, and DFT finished it. No distortion of lower symmetry was looked for, except any that an order of spins or orbitals brings, so the crystal may be unstable against one.", "The hull is built from a list of measured and predicted phases of these elements, in the same method. Most of those were relaxed by a learned potential and then loosely by DFT, which in a few left the potential's cell as it was.", "In our tests the cohesive energies of 22 transition metals missed by 0.4 eV per atom on average, and a compound carries its elements' errors in proportion.", "A label such as N1 counts that element's sites, in the structure's order.", "The formation energy is relative to bcc Li, ω-Ti (lower in r²SCAN than its usual form) and N₂ molecules."], "caution": "Some of these results are doubtful; see the notes after them.", "values": {"formation_energy_eV_per_atom": -1.615, "energy_above_hull_meV_per_atom": 0, "cohesive_energy_eV_per_atom": 5.83, "band_gap_eV": 0.45, "gap_is_direct": false, "least_direct_gap_eV": 1.13, "density_g_per_cm3": 4.31, "volume_Å3_per_atom": 9.29, "magnetic_order": "none", "dimensions_of_bonding": 3, "is_polar": false, "nearest_neighbours_Å": {"Ti–N": 2.03, "Li–N": 2.06}, "neighbours": {"Li": "6 N (2 at 2.06 and 4 at 2.25 Å) [LiN₆ octahedron, angles 83 to 97°]", "Ti": "6 N (2 at 2.03, 2 at 2.07 and 2 at 2.10 Å), 4 Li at 2.94 Å and 7 Ti (1 at 2.96, 2 at 2.98 and 4 at 2.99 Å) [TiN₆ octahedron, angles 86 to 94°]", "N1": "2 Li at 2.06 Å and 4 Ti at 2.10 Å", "N2": "4 Ti (2 at 2.03 and 2 at 2.07 Å) and 2 Li at 2.25 Å"}, "shortest_distances_of_other_pairs_Å": {"Li–Li": 2.98}, "lowest_mixture_of_other_formulas": [{"formula": "LiTi3N4", "space_group": "C2/m", "share_of_atoms": 0.8, "formation_energy_eV_per_atom": -1.734, "structure_is_from": "our own calculations"}, {"formula": "Li2TiN2", "space_group": "Pmma", "share_of_atoms": 0.167, "formation_energy_eV_per_atom": -1.252, "structure_is_from": "our own calculations"}, {"formula": "N2", "space_group": "Pa-3", "share_of_atoms": 0.033, "formation_energy_eV_per_atom": -0.016, "structure_is_from": "the Materials Project"}], "energy_above_that_mixture_meV_per_atom": -18}, "structure": {"cell": {"a": 2.976, "b": 4.119, "c": 9.091}, "sites": [["Li", "2a", 0, 0, 0], ["Ti", "4i", 0, 0, 0.3372], ["N", "2d", 0.5, 0, 0.5], ["N", "4j", 0.5, 0, 0.1857]], "relaxed_in": "r²SCAN", "before_relaxation": {"source": "a calculated one from the Open Quantum Materials Database", "space_group": "Immm", "cell": {"a": 2.975, "b": 4.132, "c": 9.081}, "sites": [["Li", "2a", 0, 0, 0], ["Ti", "4i", 0, 0, 0.3373], ["N", "2d", 0.5, 0, 0.5], ["N", "4j", 0.5, 0, 0.183]]}}, "notes_on_the_results": {"notes": ["With a gap as narrow as this crystal's, r²SCAN can put the wrong valley lowest, as it does in Ge.", "Through its 6 N, Li shares edges with 2 Li and 10 Ti, and corners with 2 Li (Li–N–Li 180°) and 4 Ti. Through its 6 N, Ti shares edges with 5 Li and 7 Ti, and corners with 2 Li and 4 Ti (Ti–N–Ti 168 to 180°).", "Another structure of this formula, one from our own calculations in space group C2, lies 9 meV per atom above the crystal.", "The relaxed crystal is itself among the listed phases, one from OQMD.", "No lower state came from starting with parallel or opposed spins.", "The band gap is indirect, from Γ to the zone-boundary point k = (0, 0, 1). The least direct gap lies at the zone-boundary point k = (0, 0, 1). Here k is in the reciprocal axes of the conventional cell.", "In r²SCAN, a gap as narrow as this crystal's is often half the real one, or less."]}, "run_times": {"relaxation_and_ground_state": ["The learned potential PET-MAD, first guess at the structure, which DFT may not use (6 atoms): 10 s on 4 vCPUs (AMD EPYC).", "r²SCAN single point, 5 runs (6 atoms): from 5 s (192 k-points, light settings) to 9 s (648 k-points) on 4 vCPUs (Intel Xeon), summing to 39 s.", "r²SCAN relaxation (6 atoms, 320 k-points, 6 steps): 12 s on 4 vCPUs (Intel Xeon).", "r²SCAN single point with band energies, 2 runs (6 atoms, 432 k-points): 5 s (bands at 15 k-points) and 14 s (bands at 327 k-points) on 4 vCPUs (Intel Xeon).", "Together these used 5.3 vCPU-minutes."]}}